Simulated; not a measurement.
{"material": "amorphous Si₆₅N₃₅ at 2.403 g/cm³", "nominal_atomic_percent": {"N": 35.0, "Si": 65.0}, "how_its_cells_were_made": "Learned potentials (NEPs) cooled 6 melts of about 99 atoms (starting temperature 3200 to 3600 K) at 5.6 to 24 K/ps, at the stated density. Of several coolings of each, the amorphous one of lowest energy was annealed by the learned potential PET-MAD. The amorphous ones were 6 from NEP89. VASP, in r²SCAN+rVV10 without spin, then relaxed each glass's atoms at 0 K. Springs hindered gas molecules from forming while it was hot. The density is an input. So fast a quench leaves far more dangling bonds than a real film has, and the composition may really crystallise or unmix.", "cell": "Number 3 of 6. One cell's values scatter about the glass's.", "atoms_in_the_cell": {"N": 36, "Si": 66}, "structure": {"method": "A learned potential's quench, last relaxed in r²SCAN+rVV10 by our DFT code.", "cubic_cell_side_angstrom": 11.767, "positions_angstrom": {"N": [[10.03, 6.0, 2.28], [8.0, 6.05, 4.28], [3.86, 10.04, 4.03], [4.05, 8.34, 1.86], [8.88, 8.79, 0.95], [7.38, 11.27, 11.51], [10.55, 8.95, 10.54], [9.17, 3.02, 6.67], [5.45, 10.81, 1.77], [0.59, 3.82, 3.52], [3.55, 0.78, 2.98], [6.1, 3.83, 0.12], [8.12, 10.89, 2.69], [2.47, 0.64, 0.4], [6.13, 9.91, 9.2], [0.21, 6.7, 4.06], [6.04, 11.74, 4.42], [8.31, 1.87, 4.21], [0.65, 1.19, 2.3], [7.89, 6.21, 0.56], [6.29, 8.71, 0.06], [1.07, 10.08, 11.39], [6.77, 7.85, 2.69], [5.4, 5.61, 1.75], [10.08, 2.03, 2.19], [10.77, 10.77, 1.71], [9.94, 4.13, 4.27], [11.59, 4.87, 6.28], [11.09, 1.73, 4.84], [3.65, 3.12, 1.34], [8.02, 4.05, 2.23], [11.56, 8.23, 1.49], [7.13, 1.3, 2.05], [3.99, 10.06, 11.22], [1.85, 10.34, 2.16], [9.56, 8.49, 3.5]], "Si": [[7.16, 9.71, 10.65], [4.76, 11.31, 3.28], [3.12, 4.84, 5.58], [1.66, 7.73, 4.47], [7.44, 7.85, 1.06], [10.49, 3.94, 7.4], [5.6, 11.66, 6.15], [3.59, 7.3, 9.39], [2.88, 2.27, 11.73], [10.94, 0.73, 1.38], [0.44, 9.83, 1.26], [11.48, 2.33, 3.22], [5.49, 2.26, 6.57], [3.03, 5.66, 11.04], [11.11, 0.22, 9.07], [7.24, 4.49, 9.03], [7.5, 3.56, 6.89], [11.51, 4.96, 4.53], [9.48, 5.35, 9.0], [4.43, 9.68, 9.55], [6.93, 10.32, 7.62], [2.84, 9.12, 2.95], [3.89, 6.81, 4.69], [4.11, 3.43, 8.15], [2.53, 11.03, 11.11], [1.33, 4.03, 10.91], [10.3, 8.08, 0.22], [1.83, 9.07, 6.46], [6.52, 2.76, 10.53], [4.56, 4.47, 0.69], [1.27, 5.45, 7.16], [6.93, 4.91, 1.17], [6.82, 5.18, 5.27], [0.2, 2.16, 7.99], [3.09, 11.59, 8.85], [2.12, 0.31, 2.08], [5.08, 3.59, 4.69], [1.82, 3.69, 8.61], [9.37, 9.81, 2.3], [8.84, 11.39, 8.65], [4.35, 1.86, 9.88], [1.83, 11.45, 6.68], [9.65, 5.89, 0.56], [10.6, 4.17, 10.9], [8.97, 5.07, 3.26], [9.44, 7.6, 7.78], [9.1, 9.14, 9.53], [7.96, 7.8, 4.05], [7.46, 8.27, 6.45], [3.76, 2.52, 2.99], [9.6, 2.59, 5.08], [0.81, 1.67, 5.8], [3.68, 10.34, 5.75], [0.23, 9.68, 9.92], [10.85, 7.4, 2.91], [1.45, 7.72, 8.32], [5.57, 6.81, 6.42], [7.48, 0.47, 3.64], [10.37, 1.52, 10.98], [7.01, 11.48, 1.38], [4.9, 9.46, 0.8], [2.02, 3.26, 4.36], [5.14, 5.61, 8.45], [8.08, 0.85, 10.58], [8.39, 2.39, 2.48], [5.12, 7.12, 2.64]]}}, "density": {"method": "It's an input.", "g_per_cm3": 2.4}, "pressure": {"method": "The static pressure at that density, in r²SCAN+rVV10 by our DFT code.", "known_error": "It was within 1.5 GPa of VASP's in 19 films. It depends on the quench, and isn't a prediction of a deposited film's stress.", "gpa": -4.8}, "thermal_conductivity": {"method": "Calculated by the harmonic theory of Allen and Feldman, in r²SCAN+rVV10 without spin, by our plane-wave PAW DFT code. That relaxed the cell's atoms again at its volume, to 0.003 eV/Å, and found its force constants by perturbation theory, at 500 eV and the k-point (¼, ¼, ¼). They were interpolated to 4×4×4 wavevectors. The long-ranged forces of the Born charges are left out in this cell, where the filled and empty levels at that k-point, which may be a defect's, lie within 0.5 eV, and the levels there are smeared by 0.05 eV. A mode's diffusivity sums its couplings to the others by the heat flux, and we gave that sum's delta function a Gaussian's standard deviation of 1.3 meV, which is four spacings of the lower half of the modes. The modes have Bose–Einstein statistics, and the structure is frozen at every temperature. Anharmonicity, the long free paths of sound waves, any electrons' heat and a film's interfaces are left out.", "known_error": "It failed its check, and can read far too low. For 17 films of silicon nitride, silicon and carbon at room temperature, it gave a median 0.7 of the measured value, and 0.4 to 1.0 for eight in ten. It told them apart no better than one constant does. Hydrogenated silicon came out at a third of the measured value, and a bulk diamond-like carbon at under a tenth. Three carbon films read 0.8 to 1.5 at room temperature, and 0.4 to 0.9 at 100 K.", "cautions": ["Some of these results are doubtful; see the notes after them."], "at_300_k_w_per_m_k": 0.827, "along_x_y_and_z_at_300_k_w_per_m_k": [0.965, 0.894, 0.62], "by_temperature_w_per_m_k": {"100 K": 0.41, "150 K": 0.588, "200 K": 0.703, "250 K": 0.777, "300 K": 0.827, "400 K": 0.886, "500 K": 0.919, "600 K": 0.938}, "notes_on_the_results": {"cautions": ["In this cell, halving or doubling the Gaussian changes the value at 100 K by 16%."]}}, "run_times": ["r²SCAN+rVV10 relaxation, perturbation theory and Allen–Feldman sums in our DFT code (102 atoms): 683 s on 16 vCPUs (AMD EPYC)."]}